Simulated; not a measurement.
{"formula": "ZrIn2Al", "space_group": "I-4m2", "property": "optical response and colour of a metal", "method": {"name": "r²SCAN", "program": "dft", "known_error": "In our tests on 21 metals, its reflectance near 633 nm missed the measured one by 4 percentage points in the median, but by 19 to 28 in copper, TiN and AuAl₂, and in an earlier test by 38 in VN."}, "notes": ["The spectrum is that of independent particles, without local fields or spin–orbit coupling. The free electrons' damping isn't calculated, but taken as 0.1 eV. The transitions between bands are smeared by 0.1 eV, and their lifetimes, which would smooth peaks and dips, are left out.", "A reflectance is a flat surface's at normal incidence, and the colour is that of its mirror reflection in daylight. They and ε are means over polarisations. The film is free-standing and has that mean ε, and the sunlight is AM1.5G. The sphere is far smaller than the wavelength, and a value for a range is a mean over photon energy.", "The lowest plasmon is taken as the first energy at which ε₁ rises through zero with an ε₂ under 2, or under 5 if that zero is sharp. The strongest peak of energy loss can lie far higher. Over 8 eV ε₁ often grazes zero, so the plasmon can be many eV wide, and another zero could have counted. Its energy hasn't been tested against measurement."], "values": {"unscreened_plasma_energy_of_free_electrons_eV": 4.5, "least_unscreened_plasma_energy_over_polarisations_eV": 4.22, "polarisation_of_plasmon_and_onset": "none, as they are those of the mean ε", "lowest_plasmon_eV": 13.54, "interband_onset_eV": null, "reflectance_percent": {"450 nm": 60, "550 nm": 56, "633 nm": 51, "650 nm": 50}, "permittivity_at_633_nm": {"ε1": 20, "ε2": 21}, "interband_ε2": {"0.5 eV": 18, "0.75 eV": 17, "1 eV": 11, "1.25 eV": 13, "1.5 eV": 18, "2 eV": 23, "3 eV": 26, "5 eV": 9.8}, "colour_CIELAB": {"L*": 80, "a*": -3, "b*": -4, "C*": 5}, "sunlight_absorbed_by_an_opaque_piece_percent": 47, "daylight_through_a_10_nm_film_percent": 13, "width_of_hyperbolic_range_eV": 0.0, "absorption_of_a_small_sphere_in_water_um2_per_um3": {"400 to 700 nm": 7.5, "700 to 1350 nm": 4.5}, "mean_interband_ε2_from_800_to_2500_nm": 15}, "structure": {"cell": {"a": 4.167, "c": 9.578}, "sites": [["Zr", "2a", 0, 0, 0], ["In", "2b", 0, 0, 0.5], ["In", "2c", 0, 0.5, 0.25], ["Al", "2d", 0, 0.5, 0.75]], "relaxed_in": "r²SCAN", "starting_structure": "a calculated one from the Alexandria database"}, "ground_state": {"method": "r²SCAN", "program": "dft", "energy_above_hull_meV_per_atom": 74, "magnetic_order": "none"}, "notes_on_the_results": {"notes": ["The free electrons' plasma energy is 4.50 eV (4.6 across c and 4.2 along c). The mean ε₁ first rises through zero at 0.95 eV, but with an ε₂ of 14 that is too damped to count as a plasmon. The lowest zero that is sharp, or has little loss, is the plasmon at 13.54 eV.", "Up to 8 eV, the mean ε₂ of the transitions between bands has a local peak of 36 at 2.5 eV. It is already over 1 at 0.3 eV, the lowest energy that is looked at, so no onset is given. A clear window, in which it stays under 1 just above the plasmon, is looked for only where the plasmon lies under 5 eV.", "At 633 nm, depending on the polarisation, it reflects 49% across c and 54% along c, a contrast of 5 points.", "Between 0.5 and 5 eV, a small sphere of it in water absorbs with its most prominent peak at 0.96 eV, where its cross-section for each volume is 6.6 μm² per μm³ and ε is −1.2 + 15i for the polarisation that absorbs most. By 5 eV that cross-section has risen further, to 43. The sphere's plasmon needs ε₁ near −3.5 and a small ε₂.", "From 2.52 eV to 3.05 eV, ε₁ is negative for one polarisation and positive for another, and that is the widest of several such stretches. But to count as hyperbolic it has to be larger in size than ε₂ in both, and no such range is 0.05 eV wide. Within that stretch it comes nearest at 2.63 eV, where ε is 4.0 + 33i across c and −3.7 + 31i along c."]}, "run_times": {"this_property": ["r²SCAN single point with independent-particle optics (4 atoms, 864 k-points, 51 bands, k·p interpolation between the k-points): 57 s on 4 vCPUs (Intel Xeon)."]}}